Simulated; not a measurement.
{"formula": "Ag2Te", "space_group": "P2_1/c", "property": "Seebeck coefficient against doping and temperature", "of": {"carriers": "holes"}, "method": {"name": "Boltzmann equation at a constant relaxation time, on HSE06's bands with spin–orbit coupling, as our own script fitted them to its levels and r²SCAN's", "program": "The DFT code and BoltzTraP2 26.3.1", "known_error": "In our tests on five undoped semimetals at 300 K, it had the wrong sign in two, and missed the measured coefficients by 8 to 79 μV/K, while it gave another, Fe₂VAl, a false gap of about 1 eV. In later tests with the DFT code on ScAs and WSi₂, whose bands overlap by over 1 eV, it had the right signs, and missed their small coefficients by up to 7 μV/K. In our tests on 16 doped crystals with gaps under 1 eV in r²SCAN, it missed 66 measured coefficients by 20 μV/K in the median, and nine in ten by under 70."}, "notes": ["BoltzTraP2 interpolated the bands from 638 k-points that symmetry leaves distinct, and misses further points near the edges by about 2 meV.", "The undoped values hang on the gap, and the coefficient above all on the assumption that electrons and holes have the same relaxation time.", "Each mass is that of one parabolic band with as many holes and the same conductivity or Seebeck coefficient. Those are of the holes alone, and count the undoped crystal's own among them.", "The values without an axis are for grains of all orientations side by side. In so low a symmetry the axes are the conductivity's principal ones, which are found anew at each doping and temperature.", "While one sign of carrier conducts, the coefficient depends on how the relaxation time changes with energy, and not on its length. The second set of values has scattering in proportion to the density of states, which in doped crystals missed measurements by more, nearly always falling short, and sometimes had the wrong sign.", "The highest power factor is sought among the dopings of 10¹⁷ to 10²¹ per cm³ that give the coefficient the carriers' own sign, and leave the Fermi level within 0.5 eV of the gap.", "Doping only moves the Fermi level in the static crystal's bands, which is crude at 10²¹ per cm³. Phonon drag and polarons are left out, and whether the crystal can be so doped or so heated isn't calculated.", "The remaining notes are on the crystal's structure and ground state.", "A real form can lie above another if it is made at high pressure or temperature. DFT can also misrank two forms, as r²SCAN puts rutile above anatase, and hcp Co above bcc.", "r²SCAN puts Cu's and Ag's filled d levels too high, so such a compound's gap is typically 0.6 to 1.1 eV too narrow, and can close."], "caution": "Some of these results are doubtful; see the notes after them.", "structure": {"cell": {"a": 8.004, "b": 4.498, "c": 9.054, "beta": 121.93}, "sites": [["Ag", "4e", 0.0322, 0.1174, 0.1589], ["Ag", "4e", 0.3349, 0.645, 0.3471], ["Te", "4e", 0.2724, 0.1468, 0.5316]], "relaxed_in": "r²SCAN", "starting_structure": "a measured one from the Crystallography Open Database"}, "values": {"net_doping_per_cm3": [1e+18, 1e+19, 1e+20, 1e+21], "seebeck_coefficient_microvolt_per_K": {"300 K": [-16, 153, 181, 51], "600 K": [-9, 45, 214, 97], "900 K": [-12, 14, 180, 129]}, "seebeck_coefficient_with_scattering_by_density_of_states_microvolt_per_K": {"300 K": [-80, -132, -93, 14], "600 K": [-45, -61, -131, 7], "900 K": [-40, -46, -90, -60]}, "seebeck_coefficient_by_axis_microvolt_per_K": {"best conducting": {"300 K": [-66, 39, 178, 49], "600 K": [-45, -20, 245, 90], "900 K": [-47, -33, 217, 120]}, "second": {"300 K": [-43, 303, 178, 48], "600 K": [-43, 10, 165, 96], "900 K": [-40, -17, 145, 128]}, "third": {"300 K": [207, 153, 195, 61], "600 K": [153, 231, 225, 113], "900 K": [121, 164, 173, 148]}}, "conductivity_over_relaxation_time_1e18_per_ohm_m_s": {"300 K": [1.2, 1.2, 6.5, 48], "600 K": [3.1, 2.9, 6.3, 45], "900 K": [5.3, 5.2, 7.0, 41]}, "conductivity_over_relaxation_time_by_axis_1e18_per_ohm_m_s": {"best conducting": {"300 K": [2.2, 1.7, 10, 70], "600 K": [5.3, 4.7, 8.6, 64], "900 K": [8.4, 7.9, 8.2, 57]}, "second": {"300 K": [0.66, 1.3, 5.8, 40], "600 K": [2.3, 2.1, 6.2, 38], "900 K": [4.5, 4.2, 7.7, 35]}, "third": {"300 K": [0.57, 0.64, 3.6, 34], "600 K": [1.7, 2.0, 3.9, 32], "900 K": [3.2, 3.4, 4.9, 31]}}, "undoped_seebeck_coefficient_microvolt_per_K": {"300 K": -35, "600 K": -15, "900 K": -14}, "undoped_seebeck_coefficient_with_scattering_by_density_of_states_microvolt_per_K": {"300 K": -71, "600 K": -43, "900 K": -39}, "undoped_seebeck_coefficient_by_axis_microvolt_per_K": {"best conducting": {"300 K": -70, "600 K": -47, "900 K": -48}, "second": {"300 K": -63, "600 K": -48, "900 K": -42}, "third": {"300 K": 164, "600 K": 141, "900 K": 116}}, "undoped_conductivity_over_relaxation_time_1e18_per_ohm_m_s": {"300 K": 1.2, "600 K": 3.1, "900 K": 5.4}, "undoped_conductivity_over_relaxation_time_by_axis_1e18_per_ohm_m_s": {"best conducting": {"300 K": 2.4, "600 K": 5.4, "900 K": 8.4}, "second": {"300 K": 0.72, "600 K": 2.4, "900 K": 4.5}, "third": {"300 K": 0.53, "600 K": 1.6, "900 K": 3.2}}, "undoped_carriers_of_each_sign_per_cm3": {"300 K": 2.3e+18, "600 K": 8.7e+18, "900 K": 1.9e+19}, "fermi_level_below_the_valence_band_top_eV": {"300 K": [-0.08, -0.05, 0.02, 0.17], "600 K": [-0.16, -0.13, -0.03, 0.15], "900 K": [-0.23, -0.21, -0.1, 0.13]}, "conductivity_mass_in_electron_masses": {"300 K": [0.42, 0.43, 0.44, 0.59], "600 K": [0.5, 0.5, 0.51, 0.63], "900 K": [0.58, 0.58, 0.59, 0.69]}, "seebeck_mass_in_electron_masses": {"300 K": [1.9, 1.9, 1.8, 1.7], "600 K": [1.8, 1.8, 1.8, 1.7], "900 K": [1.7, 1.7, 1.7, 1.7]}, "highest_power_factor_over_relaxation_time_1e10_W_per_m_K2_s": {"300 K": 22, "600 K": 48, "900 K": 70}, "doping_at_that_power_factor_per_cm3": {"300 K": 2e+20, "600 K": 4e+20, "900 K": 7e+20}, "seebeck_coefficient_at_that_power_factor_microvolt_per_K": {"300 K": 149, "600 K": 145, "900 K": 149}, "gap_of_these_bands_eV": 0.03}, "ground_state": {"method": "r²SCAN", "program": "dft", "energy_above_hull_meV_per_atom": 9, "magnetic_order": "none"}, "notes_on_the_results": {"notes": ["The bands are r²SCAN's, corrected by a fit to HSE06's own levels at 62 k-points. Near the edges the fit misses a point that is left out of it by about 20 meV, on average.", "The bands have a gap of 0.03 eV, against an overlap of 0.02 eV in r²SCAN with spin–orbit coupling. A narrow gap or an overlap can change much with the method, and these results with it. HSE06 was made self-consistent on a thin k-mesh, which can widen a narrow gap by about 0.05 eV.", "Within 0.3 eV of their top, the valence bands have maxima at a point near k = (0.08, 0.13, 0.35) (4 valleys), at a point near k = (0.13, 0.01, −0.08) (2 valleys, 0.01 eV lower), at a point near k = (0, 0.36, 0) (2 valleys, 0.14 eV lower) and at a point near k = (0.15, 0, −0.19) (2 valleys, 0.18 eV lower). Here k is in the reciprocal axes of the conventional cell. Near the valence band's top the fit misses one of HSE06's own levels by 28 meV, so a valley there may be only the fit's, and the holes' masses and coefficients may be well off. Valleys with a barrier of under 15 meV between them count as one.", "If the real crystal has a gap, even HSE06 may leave it too narrow or closed, since the structure was relaxed without one, which can move the bonds that set it.", "The undoped crystal's own electrons and holes change the coefficient by 10 μV/K or more up to 10¹⁹ per cm³ at 300 K, up to 10²⁰ at 600 K and up to 10²⁰ at 900 K, and the second set's often at heavier doping and lower temperature too. Those values, of which some even have their sign reversed, hang on the gap, and on giving electrons and holes the same relaxation time.", "The remaining notes are on the crystal's structure and ground state.", "The crystal lies 9 meV per atom above another structure of this formula, one from our own calculations in space group P2_1/c too but with its atoms arranged differently."]}, "run_times": {"this_property": ["r²SCAN+SOC single point with band energies, 14 runs (12 atoms, 180 k-points): from 32 s (bands at 8 k-points) to 67 s (bands at 65 k-points) on 16 vCPUs (AMD EPYC), summing to 13 min.", "Gaussian-process model of a hybrid's correction to the bands, 5 runs: 2 to 3 s each on 4 vCPUs (AMD EPYC), summing to 12 s.", "HSE06+SOC single point with band energies, 5 runs (12 atoms, 12 k-points, light settings): from 72 s (bands at 9 k-points) to 1.8 min (bands at 12 k-points) on 32 vCPUs (AMD EPYC), summing to 7.5 min.", "BoltzTraP2, band interpolation and Boltzmann transport (12 atoms, 8 bands, 638 irreducible k-points): 28 s on 4 vCPUs (AMD EPYC).", "BoltzTraP2, band interpolation and search for valleys (12 atoms, 8 bands, 638 irreducible k-points): 25 s on 4 vCPUs (AMD EPYC).", "Together these used 7.5 vCPU-hours."]}}